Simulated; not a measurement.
{"material": "amorphous Sb₂₅Ge₂₁Se₅₄", "nominal_atomic_percent": {"Ge": 21.0, "Sb": 25.0, "Se": 54.0}, "how_its_cells_were_made": "A learned potential (a NEP) cooled 6 melts of about 100 atoms (starting temperature 1200 K) at 0.7 K/ps, under 0.3 GPa, and another, PET-MAD, annealed them. VASP, in r²SCAN+rVV10 without spin, then relaxed each glass's atoms and volume at 0 K. The melts were cooled under a load, which was chosen to bring six trial glasses near their measured densities. So fast a quench leaves more disorder than a real glass has, and the composition may really crystallise or unmix.", "cell": "Number 1 of 6. One cell's values scatter about the glass's.", "atoms_in_the_cell": {"Ge": 20, "Sb": 24, "Se": 52}, "structure": {"method": "A learned potential's quench, last relaxed in r²SCAN+rVV10 by our DFT code.", "cubic_cell_side_angstrom": 14.139, "positions_angstrom": {"Ge": [[11.4, 0.47, 10.94], [6.66, 7.97, 9.73], [4.94, 3.19, 10.05], [8.23, 3.13, 10.13], [9.76, 6.84, 7.9], [13.44, 8.93, 10.65], [14.13, 2.66, 12.83], [10.53, 8.61, 1.6], [7.73, 10.23, 2.99], [10.79, 4.67, 0.69], [8.11, 4.78, 4.84], [2.65, 2.05, 10.59], [0.57, 2.65, 9.27], [2.83, 9.95, 14.03], [12.08, 12.0, 8.52], [7.01, 10.83, 8.38], [13.34, 1.36, 7.62], [2.96, 6.25, 4.14], [12.85, 6.93, 4.21], [11.21, 3.98, 6.27]], "Sb": [[13.34, 11.33, 11.96], [13.77, 10.6, 4.08], [1.82, 0.8, 4.13], [4.5, 9.5, 2.03], [3.16, 4.59, 7.33], [2.34, 13.8, 11.79], [6.11, 12.08, 12.12], [12.59, 13.17, 4.84], [7.58, 14.09, 4.2], [3.79, 10.57, 11.57], [5.83, 7.0, 1.48], [13.81, 8.22, 7.17], [8.77, 1.64, 13.58], [3.93, 5.29, 0.21], [2.89, 6.62, 12.0], [10.28, 8.14, 11.85], [5.98, 14.01, 9.95], [3.7, 12.8, 1.78], [2.67, 11.14, 8.8], [1.23, 5.95, 1.3], [5.75, 2.3, 2.08], [9.63, 12.08, 0.35], [6.66, 8.29, 5.71], [9.87, 1.68, 3.53]], "Se": [[0.3, 13.6, 6.62], [11.02, 11.91, 10.9], [0.13, 12.47, 9.73], [13.02, 2.64, 5.62], [5.04, 8.27, 11.9], [13.78, 0.16, 2.83], [9.18, 2.68, 5.94], [6.76, 14.04, 1.74], [13.3, 3.76, 0.59], [1.29, 8.36, 9.44], [7.71, 10.17, 10.56], [9.49, 7.0, 14.03], [6.85, 10.27, 0.79], [5.88, 2.02, 4.61], [12.59, 7.3, 1.83], [6.07, 10.83, 4.51], [2.07, 8.04, 2.87], [2.95, 6.99, 6.41], [4.4, 5.45, 9.45], [6.37, 2.52, 8.32], [8.81, 6.56, 10.33], [4.55, 0.02, 13.15], [1.51, 4.49, 3.57], [1.22, 8.31, 13.39], [11.86, 9.11, 5.09], [5.25, 5.72, 3.7], [4.9, 9.79, 8.0], [3.64, 13.57, 8.75], [12.95, 3.15, 10.82], [2.88, 12.6, 4.31], [7.41, 13.08, 7.99], [1.12, 10.15, 6.2], [11.68, 10.48, 0.27], [2.95, 1.18, 1.75], [8.82, 0.65, 11.02], [2.18, 3.5, 12.45], [12.57, 6.94, 11.67], [9.5, 11.86, 2.99], [11.21, 0.68, 8.4], [1.51, 11.75, 0.69], [7.56, 5.84, 7.01], [11.95, 9.29, 8.75], [8.51, 9.58, 7.06], [10.15, 3.59, 12.67], [0.31, 0.36, 13.32], [10.84, 0.25, 0.39], [8.42, 8.07, 3.74], [0.77, 4.77, 8.22], [11.26, 4.81, 8.4], [6.39, 3.47, 11.87], [8.51, 3.26, 2.02], [10.73, 5.47, 4.49]]}}, "density": {"method": "The volume that VASP's r²SCAN+rVV10 gave after the learned potential's quench.", "known_error": "It was about 4% under the measured density in 32 chalcogenide glasses and films.", "g_per_cm3": 4.98}, "thermal_conductivity": {"method": "Calculated by the harmonic theory of Allen and Feldman, in r²SCAN+rVV10 without spin, by our plane-wave PAW DFT code. That relaxed the cell's atoms again at its volume, to 0.003 eV/Å, and found its force constants by perturbation theory, at 300 eV and Γ. They were interpolated to 4×4×4 wavevectors, with the long-ranged forces of the Born charges. A mode's diffusivity sums its couplings to the others by the heat flux, and we gave that sum's delta function a Gaussian's standard deviation of 0.38 meV, which is four spacings of the lower half of the modes. The modes have Bose–Einstein statistics, and the structure is frozen at every temperature. Anharmonicity, the long free paths of sound waves, any electrons' heat and a film's interfaces are left out.", "known_error": "It usually reads low, and it failed its check on changes. For about 35 chalcogenide glasses and films at room temperature, it gave a median of about 0.75 of the measured value, and 0.6 to 1.15 for eight in ten. Most bulk selenides read about 0.7, as did Ge₂Sb₂Te₅, the best-measured film, while one laboratory's films and two Te-rich glasses mostly read high. It followed the changes among bulk Ge–Ga–Se glasses, but among like tellurides it did worse than assuming none. Other temperatures are unchecked, and many such glasses soften or crystallise below 600 K.", "at_300_k_w_per_m_k": 0.16, "along_x_y_and_z_at_300_k_w_per_m_k": [0.148, 0.167, 0.164], "by_temperature_w_per_m_k": {"100 K": 0.144, "150 K": 0.153, "200 K": 0.157, "250 K": 0.159, "300 K": 0.16, "400 K": 0.161, "500 K": 0.161, "600 K": 0.162}}, "dielectric_response": {"method": "Perturbation theory in r²SCAN+rVV10 by our DFT code, on one shifted k-point, with the ions' part from the harmonic modes at Γ. One soft mode can dominate that part in a cell.", "known_error": "These weren't checked against measurements, and defect levels in a quenched cell's gap can inflate them. In 99 chalcogenide cells the electronic constant was a median 6% above that of a method in VASP, and the static one 9%. In this cell, the program warned that the k-points may be too few for this response.", "electronic_dielectric_constant": 10.5, "static_dielectric_constant": 25.0, "mean_born_charges_e": {"Ge": 2.34, "Sb": 2.46, "Se": -2.03}}, "run_times": ["r²SCAN+rVV10 relaxation, perturbation theory with a field and Allen–Feldman sums in our DFT code (96 atoms): 1,115 s on 16 vCPUs (AMD EPYC)."]}